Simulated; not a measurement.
{"conductor": "Ru (hcp)", "boundary": "(11-22)[1-100] symmetric tilt boundary", "disorientation_deg": 65, "guest": "Si", "series": ["The resistance that guests add to the (11-22)[1-100] symmetric tilt boundary of Ru (hcp)", "The resistance that Si adds to conductors' grain boundaries"], "method": "Landauer transmission at zero bias between two semi-infinite perfect crystals, from plane-wave PAW DFT in our DFT code, in r²SCAN, PBEsol and LAK (the meta-GGA of Lebeda, Aschebrock and Kümmel), all on one structure. The junction's potential comes from a slab of 86 atoms, with about 15 Å or more of each crystal, k-points that span 38 Å or more, a Gaussian smearing of 0.1 eV and no search for lower electronic states. Each crystal's potential comes from a bulk run of its own. The plane waves fade out smoothly around 450 eV in r²SCAN, 360 eV in PBEsol and 570 eV in LAK. The conductance per area, G, is averaged over the electrons' energies at 300 K, with the atoms at rest, and is summed over 660 inequivalent k-points in r²SCAN, which the program refined. With G₁ and G₂ the perfect crystals' ballistic conductances, the specific resistance is 1/G − (1/G₁ + 1/G₂)/2, a formula that takes the arriving electrons' directions to be randomised. 1 fΩ m² is 10⁻¹⁵ Ω m². Those sizes and methods are of the cell with 4.23 guests per nm². The clean boundary has the same cutoffs, in its own repeat.", "structure_found_by": "The clean boundary is flat, ordered and at 0 K. 2,347 trials on interatomic potentials, ranked by the learned potential PET-MAD, proposed its forms. r²SCAN relaxed the best in a periodic bicrystal, whose boundaries are about 13 Å apart, and this is the lowest that ended soundly, or the simplest that ties with it. It was then set between two perfect crystals at r²SCAN's lattice, which were held at the offset of that bicrystal's grains, and r²SCAN relaxed the 20 Å between them again, in a slab with about 7 Å or more of each. At 1.06 guests per nm², a learned potential proposed the guest's sites, r²SCAN relaxed 5 of them, and the lowest sound one was taken. Each denser cell starts from that site in a smaller repeat, with no new search, so it needn't be the lowest form at its coverage, and whether it would form wasn't calculated. Every cell was relaxed as a bicrystal with guests at one of its two boundaries, whose grains could part and slide, and then between perfect crystals as the clean one was. The guests are an ordered array, and not a random one. The dilute guest had no moment over 0.1 μB, so no cell has spin.", "tests": "On 15 ordered grain boundaries in 11 conductors, 25 Å of each crystal in the slab changed the resistance by at most 0.5%. Relaxing a region about 10 Å thicker around each of those boundaries changed its resistance by at most 2%. As a second code, SIESTA with TBtrans repeated 200 of our smaller ordered boundaries in PBEsol, on the same structures and by the same formula. Of those, 95 had a guest, and 183 were drawn at random. It gave no result on 2 more. Our DFT code's whole resistance differed from SIESTA's by a median 1.3%, and by at most 20%. In seven null tests, in which the guest was the host's own atom in a shaken supercell, the resistance came within 1.5% of the clean boundary's, and our margin for a real change is twice that. Without the refined run, what the guests add in the main method moved by a median 0.2% of the clean boundary's resistance, and by at most 3%, in 51 cells of 19 cases. A null test at copper's coherent twin was then 3.6% off, so without that run the margin is 7% at a boundary that reflects under a tenth.", "lab_check": "We found no usable measurement of what a known amount of an impurity adds to a boundary's resistance. On elemental metals' clean boundaries this method missed its lab check, as in earlier studies, since real polycrystals resisted up to several times as much.", "the_dilute_site": {"about": "In r²SCAN, PBEsol and RPBE, on r²SCAN's structures, scaled to each method's lattice, at a fixed length and at 0 K. A negative energy favours the boundary over the guest's lowest site in the bulk. In 20 tests, twice the area moved such an energy by about 0.04 eV on average (3 to 6% of the mean size), and by 0.2 eV at most. The lab check above isn't of these energies.", "sort": "in place of Ru", "distance_from_the_boundary's_plane_A": 1.3, "segregation_energy_eV": {"r²SCAN": -0.33, "PBEsol": -0.35, "RPBE": -0.32}}, "by_coverage": [{"guests_per_nm2": 1.06, "guests'_spacing_along_their_rows_and_between_those_A": [10.1, 9.3], "doubts": ["Some of these results are doubtful; see the notes after them."], "results": {"r²SCAN": {"specific_resistance_fOhm_m2": 0.481, "conductance_per_fOhm_m2": 0.9295, "perfect_crystal's_ballistic_conductance_per_fOhm_m2": 1.68, "percent_of_channels_reflected": 44.7, "program's_estimate_of_the_k_sum's_error_in_the_conductance_percent": 0.9}, "PBEsol": {"specific_resistance_fOhm_m2": 0.483, "conductance_per_fOhm_m2": 0.9251, "perfect_crystal's_ballistic_conductance_per_fOhm_m2": 1.67, "percent_of_channels_reflected": 44.7, "program's_estimate_of_the_k_sum's_error_in_the_conductance_percent": 1.0}, "LAK": {"specific_resistance_fOhm_m2": 0.482, "conductance_per_fOhm_m2": 0.9295, "perfect_crystal's_ballistic_conductance_per_fOhm_m2": 1.69, "percent_of_channels_reflected": 44.8, "program's_estimate_of_the_k_sum's_error_in_the_conductance_percent": 0.9}}, "clean_boundary's_specific_resistance_fOhm_m2": {"r²SCAN": 0.392, "PBEsol": 0.393, "LAK": 0.394}, "added_resistance_fOhm_m2": {"r²SCAN": 0.089, "PBEsol": 0.089, "LAK": 0.089}, "added_as_percent_of_the_clean": {"r²SCAN": 23, "PBEsol": 23, "LAK": 23}, "agreement": "All 3 methods with a value have it raise the resistance, by 23%.", "in_r²SCAN": {"guest's_neighbours_within_1.25_times_its_shortest_bonds_A": {"Ru": [2.49, 2.59, 2.59, 2.62, 2.63, 2.64, 2.67, 2.67, 2.69, 2.75, 2.79]}, "widening_over_the_clean_boundary_A": -0.01, "grains'_slide_from_the_start_A": 0.0, "largest_change_in_a_distance_under_3.5_A_from_the_start_A": 0.01, "guest's_Bader_charge_e": 0.38}, "notes_on_the_results": {"doubts": ["In r²SCAN and PBEsol and LAK this cell or the clean one lacks the second, refined self-consistent run, so their difference is less sure."]}}, {"guests_per_nm2": 4.23, "guests'_spacing_along_their_rows_and_between_those_A": [4.7, 5.0], "doubts": ["Some of these results are doubtful; see the notes after them."], "results": {"r²SCAN": {"specific_resistance_fOhm_m2": 0.732, "conductance_per_fOhm_m2": 0.7534, "perfect_crystal's_ballistic_conductance_per_fOhm_m2": 1.68, "percent_of_channels_reflected": 55.1, "program's_estimate_of_the_k_sum's_error_in_the_conductance_percent": 0.8}, "PBEsol": {"specific_resistance_fOhm_m2": 0.734, "conductance_per_fOhm_m2": 0.7504, "perfect_crystal's_ballistic_conductance_per_fOhm_m2": 1.67, "percent_of_channels_reflected": 55.1, "program's_estimate_of_the_k_sum's_error_in_the_conductance_percent": 0.8}, "LAK": {"specific_resistance_fOhm_m2": 0.736, "conductance_per_fOhm_m2": 0.7519, "perfect_crystal's_ballistic_conductance_per_fOhm_m2": 1.68, "percent_of_channels_reflected": 55.4, "program's_estimate_of_the_k_sum's_error_in_the_conductance_percent": 0.8}}, "clean_boundary's_specific_resistance_fOhm_m2": {"r²SCAN": 0.392, "PBEsol": 0.393, "LAK": 0.394}, "added_resistance_fOhm_m2": {"r²SCAN": 0.34, "PBEsol": 0.34, "LAK": 0.343}, "added_as_percent_of_the_clean": {"r²SCAN": 87, "PBEsol": 87, "LAK": 87}, "agreement": "All 3 methods with a value have it raise the resistance, by 87%.", "in_r²SCAN": {"guest's_neighbours_within_1.25_times_its_shortest_bonds_A": {"Ru": [2.46, 2.58, 2.59, 2.61, 2.63, 2.63, 2.67, 2.67, 2.68, 2.77, 2.79]}, "widening_over_the_clean_boundary_A": -0.05, "grains'_slide_from_the_start_A": 0.02, "largest_change_in_a_distance_under_3.5_A_from_the_start_A": 0.05, "guest's_Bader_charge_e": 0.42}, "notes_on_the_results": {"doubts": ["In r²SCAN and PBEsol and LAK this cell or the clean one lacks the second, refined self-consistent run, so their difference is less sure."]}}], "the_boundary": {"about": "In r²SCAN, for the clean boundary in the periodic bicrystal. A bond joins atoms within 3.24 Å. An atom is disturbed if its neighbours lie, as a root mean square, over a tenth of the shortest bond from their places in either grain.", "lattice_constants_A": [2.704, 2.704, 4.262], "energy_J_m2": 0.768, "excess_volume_A3_per_A2": 0.13, "repeat's_area_A2": 23.6, "the_boundary's_plane_is": "a mirror", "disturbed_atoms_per_nm2": 25.4, "net_bonds_missing_per_nm2": 8.5, "shortest_distances_A": {"bicrystal": {"Ru–Ru": 2.5}, "bulk": {"Ru–Ru": 2.64}}}, "structure_at_4.23_guests_per_nm2": {"guest's_place_among_the_atoms_between_counted_from_0": 14, "repeat_in_the_plane_A": [[4.6836, 0.0, 0.0], [0.0, 5.0477, 0.0]], "lower_crystal": {"fills_the_heights_below_A": 2.92, "vectors_A": [[4.6836, 0.0, 0.0], [0.0, 5.0477, 0.0], [-2.3418, 0.7243, 1.1417]], "atoms_A": [["Ru", 1.564, 2.704, 4.633], ["Ru", 3.125, 0.905, 5.774]]}, "atoms_between_A": [["Ru", 3.126, 4.506, 3.491], ["Ru", 3.904, 1.986, 3.49], ["Ru", 0.785, 0.188, 4.629], ["Ru", 1.567, 2.71, 4.634], ["Ru", 3.126, 0.906, 5.783], ["Ru", 3.904, 3.437, 5.775], ["Ru", 0.782, 1.632, 6.903], ["Ru", 1.565, 4.151, 6.917], ["Ru", 3.904, 4.892, 8.053], ["Ru", 3.129, 2.347, 8.058], ["Ru", 1.584, 0.547, 9.187], ["Ru", 0.778, 3.091, 9.193], ["Ru", 3.094, 3.799, 10.35], ["Ru", 3.899, 1.262, 10.355], ["Si", 1.579, 1.971, 11.377], ["Ru", 0.755, 4.521, 11.425], ["Ru", 3.083, 0.176, 12.649], ["Ru", 3.934, 2.702, 12.686], ["Ru", 1.571, 2.01, 13.836], ["Ru", 0.753, 4.526, 13.91], ["Ru", 3.892, 1.287, 14.96], ["Ru", 3.086, 3.806, 14.986], ["Ru", 0.762, 3.095, 16.136], ["Ru", 1.553, 0.575, 16.141], ["Ru", 3.888, 4.884, 17.263], ["Ru", 3.108, 2.367, 17.266], ["Ru", 0.766, 1.632, 18.415], ["Ru", 1.549, 4.161, 18.42], ["Ru", 3.888, 3.44, 19.548], ["Ru", 3.11, 0.917, 19.552], ["Ru", 1.548, 2.715, 20.695], ["Ru", 0.766, 0.192, 20.691], ["Ru", 3.889, 1.988, 21.836], ["Ru", 3.111, 4.512, 21.839]], "upper_crystal": {"fills_the_heights_above_A": 22.406, "vectors_A": [[-4.6836, 0.0, 0.0], [0.0, -5.0477, 0.0], [2.3418, -0.7243, 1.1417]], "atoms_A": [["Ru", 3.108, 2.36, 17.269], ["Ru", 1.547, 4.159, 18.41]]}}, "run_times": ["r²SCAN relaxation between two leads, in our DFT code (58 atoms): 11 s on one H200.", "r²SCAN relaxation of a bicrystal and its third vector, in our DFT code, 2 runs (176 atoms): 48 to 201 s each on 32 vCPUs (AMD EPYC).", "r²SCAN relaxation between two leads, in our DFT code, 2 runs (58 to 232 atoms): 171 to 951 s each on 32 vCPUs (Intel Xeon).", "r²SCAN transmission in our DFT code (344 atoms): 699 s on one H100.", "PBEsol transmission in our DFT code, 2 runs (86 to 344 atoms): 49 to 556 s each on one H100.", "LAK transmission in our DFT code, 2 runs (86 to 344 atoms): 77 to 768 s each on one H100.", "r²SCAN transmission in our DFT code, 2 runs (86 atoms): 382 to 897 s each on 32 vCPUs (Intel Xeon).", "LAK transmission in our DFT code (86 atoms): 782 s on 32 vCPUs (AMD EPYC 9755).", "r²SCAN relaxation of a bicrystal and its third vector, in our DFT code, 2 runs (44 atoms): 20 to 67 s each on 16 vCPUs (AMD EPYC).", "PBEsol transmission in our DFT code (86 atoms): 1,148 s on 32 vCPUs (Intel Xeon)."]}